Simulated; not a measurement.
{"formula": "FrMnP", "space_group": "P4/nmm", "property": "magnetic ordering temperature, exchange couplings and magnons", "method": {"name": "r²SCAN linear response, with a classical Monte Carlo", "program": "The DFT code and UppASD 6.0.2"}, "notes": ["The spins are turned slightly, with all the electrons free to relax, and the energy is mapped on E = −Σ J e·e over pairs of unit vectors, so a positive J favours parallel spins.", "The magnons are from linear spin-wave theory without anisotropy.", "The Curie–Weiss temperature is much rougher than an ordering temperature, and can have the wrong sign where couplings compete.", "A coupling's neighbours are the number of such pairs that an atom of its first site has, on average.", "With the same couplings, quantum spins S would have mean-field and Curie–Weiss temperatures (S + 1)/S times as large as these classical ones.", "The values leave out spin–orbit coupling.", "The remaining notes are on the crystal's structure and ground state.", "Nearly all the compounds of Fr from which the hull is built are copies of like elements' compounds, so a missing competing phase is likelier than usual.", "Without a U, the gap in r²SCAN+rVV10 of a compound with moments on an open d shell can be several times too narrow.", "r²SCAN+rVV10 can choose the wrong magnetic order, or give one to a crystal that really has none."], "caution": "Some of these results are doubtful; see the notes after them.", "structure": {"origin_choice": 2, "cell": {"a": 4.217, "c": 9.441}, "sites": [["Fr", "2c", 0.25, 0.25, 0.3386], ["Mn", "2a", 0.75, 0.25, 0], ["P", "2c", 0.25, 0.25, 0.8616]], "relaxed_in": "r²SCAN+rVV10", "starting_structure": "a guess, made by putting other elements into another crystal's structure, with its cell estimated from like compounds, by learned potentials and a fit to DFT's volumes"}, "values": {"neel_temperature_K": 311, "mean_field_temperature_K": 1040, "curie_weiss_temperature_K": -2240, "model_keeps_the_order": true, "magnon_bandwidth_meV": 121, "fastest_magnon_speed_km_per_s": 33, "slowest_magnon_speed_km_per_s": 10.0, "mean_spins_with_what_they_induce_μB": {"Mn": 4.53}, "chief_couplings": [{"pair": "Mn–Mn", "distance_Å": 2.98, "neighbours": 4, "spins": "opposed", "J_meV": -104.5}, {"pair": "Mn–Mn", "distance_Å": 4.22, "neighbours": 4, "spins": "parallel", "J_meV": -39.4}, {"pair": "Mn–Mn", "distance_Å": 5.96, "neighbours": 4, "spins": "parallel", "J_meV": 1.3}, {"pair": "Mn–Mn", "distance_Å": 9.43, "neighbours": 10, "spins": "20% opposed", "J_meV": -0.34}]}, "ground_state": {"method": "r²SCAN+rVV10", "program": "dft", "energy_above_hull_meV_per_atom": 0, "magnetic_order": "antiferromagnetic"}, "notes_on_the_results": {"notes": ["In this calculation it is an insulator.", "All of one atom's couplings add up to: Mn +268 meV. In such a sum each counts as positive where it favours this order. The model fades them out between 7 and 14 Å, and each sum is of the faded ones, though the chief couplings are given whole. In the model, parallel spins lie 424 meV per spin above this order, with the structure held.", "In the model this order is stable against every small turn, so no spiral, canting or other order lies lower.", "In one direction its order has next to no stiffness, since its layers or chains are hardly coupled or since couplings cancel, and a lone layer or chain of such spins never quite orders. So the Monte Carlo's figure is only an estimate: the temperature at which the order spreads across the finite sample that was simulated, or across one of its layers. Whether and where the real crystal orders would depend on its anisotropy and on quantum fluctuations, which are left out. Couplings that oppose this order cancel 37% of those that favour it. The Monte Carlo's figure is sensitive to errors in that share.", "The response is on a k-mesh of 98 points, with a smearing of 0.05 eV.", "For Cr, Mn, Fe and Ni, r²SCAN's couplings are usually too strong (judging by Alaei et al., arXiv:2504.15764). Classical spins order too low, which partly hides that in the temperature.", "The remaining notes are on the crystal's structure and ground state.", "The crystal's relaxation moved far from the starting structure."]}, "run_times": {"this_property": ["r²SCAN single point (12 atoms, 50 k-points, spin-polarised, light settings): 21 s on 4 vCPUs (Intel Xeon).", "r²SCAN single point with exchange couplings (12 atoms, 98 k-points, spin-polarised): 3.0 min on 16 vCPUs (Intel Xeon).", "UppASD, classical Heisenberg Monte Carlo temperature scan with the model's ground state and spin waves (4 spins and 284 couplings per cell, supercells of some thousands of spins): 3.8 min on 2 vCPUs (AMD EPYC).", "Together these used 57 vCPU-minutes."]}}